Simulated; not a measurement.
{"formula": "Dy2O3", "space_group": "P-3m1", "property": "core-level shift in X-ray photoemission", "of": {"line": "Dy 3d", "reference": "dysprosium, in space group 194"}, "method": {"name": "r²SCAN without spin–orbit coupling, with a core electron taken out of one atom in a supercell of 45 atoms, and the valence electrons relaxed (ΔSCF). Our own script subtracts the reference crystal's result", "program": "VASP 6.6.1, with our DFT code and pydefect 0.10.1 for a charged supercell's images", "known_error": "We have set no line of Dy against a measurement, and it may miss by more than other elements' did. In our tests on 16 lines of oxides with a gap, 11 shifts were 0.4 to 1.5 eV above the measured ones, by 1.1 on average, and the others, which were Ti's and those of the narrow-gap Bi₂O₂Se, were up to 0.8 below them."}, "notes": ["The hole leaves the supercell charged. The screening part includes a correction of +0.58 eV for its periodic images, with the electrons' permittivity of 4.1 to 4.2 that our DFT code gives in r²SCAN.", "Counted from the valence band's top, as the known error's measurements of such crystals are too, a shift tells as much of that top as of the atom's charge. Counted from the Fermi level, as most spectra are, the line would lie higher by up to that top's real distance from the conduction band. The top is r²SCAN's, whose error differs between kinds of state, so a small shift between two crystals with unlike tops may be the functional's.", "The 4f electrons of Dy are held in the core, so the line is counted from a valence band's top that leaves out their levels, though those may be the real crystal's highest filled ones.", "The 4f shell of Dy is frozen as in the trivalent ion, so it neither screens a hole nor couples to it. A real line is a multiplet, and lies several eV away if the ion has another valence.", "A positive shift is a higher binding energy than the reference's. The initial-state part is from the level's depth in the ground state, and the screening part is positive where the hole is screened less well than in the reference. Satellites, vibrations and surfaces are left out.", "The level's depth is from the crystal's own cell, and the screening part from two runs of the supercell with the same settings, with the hole and without. There the hole's atom is a species of its own, and the others may have softer PAW files.", "The reference was calculated at its structure as relaxed in r²SCAN.", "The remaining notes are on the crystal's structure and ground state.", "Dy is calculated as trivalent, with its 4f electrons held in the core, so their moment and levels are left out. Its PAW file is pslibrary's, regenerated with an added f projector that was set by agreement with VASP.", "The gap in r²SCAN is usually too narrow, but the 4f levels that are left out, above all Pr's and Tb's, can really lie inside a wide gap, and make the real one narrower still."], "caution": "The crystal's structure or ground state is in some doubt; see the notes after the results.", "structure": {"cell": {"a": 3.656, "c": 5.808}, "sites": [["Dy", "2d", "1/3", "2/3", 0.2491], ["O", "1a", 0, 0, 0], ["O", "2d", "1/3", "2/3", 0.6459]], "relaxed_in": "r²SCAN", "starting_structure": "a calculated one from the Open Quantum Materials Database"}, "values": {"binding_energy_shift_eV": -0.65, "initial_state_part_eV": -3.2, "screening_part_eV": 2.54, "counted_from": "the valence band's top", "reference_counted_from": "the Fermi level"}, "ground_state": {"method": "r²SCAN", "program": "our DFT code", "energy_above_hull_meV_per_atom": 44, "magnetic_order_without_4f_moments": "none"}, "notes_on_the_results": {"notes": ["Only the shift is given, since we have no measured line of the reference to set a scale.", "The remaining notes are on the crystal's structure and ground state.", "The crystal lies 44 meV per atom above another structure of this formula, one from the Materials Project in space group Ia-3."]}, "run_times": {"this_property": ["Our DFT code, r²SCAN DFPT permittivity and Born charges with their ground state (5 atoms, 196 k-points, 256-point k-mesh for the field's response in a reduced basis, 864-point k-mesh for the sum of the electric susceptibility): 74 s on 4 vCPUs (AMD EPYC).", "pydefect, image-charge correction: 2 s on 4 vCPUs (AMD EPYC).", "Its runs, timed or not, include those on its reference."]}}